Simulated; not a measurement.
{"formula": "BaMg2CoH8", "space_group": "P-3m1", "property": "Bader charges", "method": {"name": "r²SCAN, with Bader's analysis of the density", "program": "our DFT code", "known_error": "In our tests on over 100 crystals, our DFT code's and VASP's mean charges of an element differed by 0.01 e in the median, and by about 0.3 e at most, in perchlorates, where our DFT code's match a calculation with all the electrons."}, "notes": ["Sites are numbered by element in the order of the structure's list, and are given only where an element's atoms differ by 0.05 e or more.", "A Bader charge is not an oxidation state: in a salt it's usually smaller, and in an alloy it also counts how the atoms share the space.", "Our own script averages the atoms' charges, and gives any maximum of the density on a bond between two like atoms of a non-metal or metalloid to those atoms.", "Electrons between the atoms, as in an electride, count as an atom's unless the density has a maximum there."], "structure": {"cell": {"a": 4.482, "c": 7.049}, "sites": [["Ba", "1a", 0, 0, 0], ["Mg", "2d", "1/3", "2/3", 0.382], ["Co", "1b", 0, 0, 0.5], ["H", "2d", "1/3", "2/3", 0.1159], ["H", "6i", 0.1603, 0.8397, 0.6321]], "relaxed_in": "r²SCAN", "starting_structure": "a calculated one, made by putting other elements into a structure from the Materials Project or the Crystallography Open Database and relaxing it with the learned potential PET-OMat"}, "values": {"mean_charges_e": {"Ba": 1.41, "Mg": 1.68, "Co": 0.03, "H": -0.6}, "charges_of_unlike_sites_e": {"H1": -0.79, "H2": -0.54}, "mean_basin_volumes_Å3": {"Ba": 26.7, "Mg": 5.5, "Co": 11.5, "H": 9.2}}, "ground_state": {"method": "r²SCAN", "program": "our DFT code", "energy_above_hull_meV_per_atom": 0, "magnetic_order": "none"}, "notes_on_the_results": {"notes": ["The remaining notes are on the crystal's structure and ground state.", "The ground state's Fermi level lies about 0.8 eV above a gap of about 2.1 eV, with 1 electron between them for every 12 atoms."]}, "run_times": {"this_property": ["Our DFT code, r²SCAN single point with Bader charges (12 atoms, 847 k-points): 7 s on 4 vCPUs (AMD EPYC)."]}}